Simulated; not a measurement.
{"formula": "MgV2O2F6", "space_group": "C2", "property": "band gap", "method": {"name": "HSE06, without phonons or spin–orbit coupling", "program": "dft", "known_error": "In our tests on seven magnetic oxides of Ti or V, HSE06's gap was 0.9 to 2.2 eV wider than the measured one."}, "notes": ["The least direct gap is taken within one spin.", "Excitations within a partly filled d shell can absorb light far below this gap.", "Coordinates of k are in the reciprocal axes of the conventional cell.", "The remaining notes are on the crystal's structure and ground state.", "r²SCAN+U can choose the wrong magnetic order, or give one to a crystal that really has none.", "A U can give moments to a compound with one d electron that really has none, as it does the metal SrVO₃, and VO₂, whose ions really pair."], "caution": "The crystal's structure or ground state is in some doubt; see the notes after the results.", "values": {"band_gap_eV": 3.2, "gap_type": "indirect, but nearly direct", "valence_top_at": "zone-boundary point k = (1, 0, 0)", "conduction_bottom_at": "Γ", "least_direct_gap_eV": 3.21, "least_direct_gap_at": "zone-boundary point k = (1, 0, 0)", "sizes_of_the_largest_moments_within_atomic_spheres_μB": {"V": 0.77, "O": 0.12}}, "structure": {"cell": {"a": 13.63, "b": 4.707, "c": 4.58, "beta": 108.3}, "sites": [["Mg", "2a", 0, 0, 0], ["V", "4c", 0.1963, 0.0792, 0.6752], ["O", "4c", 0.205, 0.3414, 0.4476], ["F", "4c", 0.0895, 0.2065, 0.8344], ["F", "4c", 0.0888, 0.8666, 0.3802], ["F", "4c", 0.2023, 0.745, 0.9653]], "relaxed_in": "r²SCAN+U (U = 1 eV on V)", "starting_structure": "a calculated one from the Materials Project"}, "ground_state": {"method": "r²SCAN+U", "program": "dft", "energy_above_hull_meV_per_atom": 88, "band_gap_eV": 1.55, "magnetic_order": "ferromagnetic", "kind_of_order_is_decided_in_this_method": false}, "notes_on_the_results": {"notes": ["Both edges belong to the majority spin.", "The remaining notes are on the crystal's structure and ground state.", "Another structure of this formula, one from the Materials Project in space group P1, lies 25 meV per atom below the crystal.", "The magnetic order is undecided, since the lowest states are too close to rank with confidence."]}, "run_times": {"this_property": ["HSE06 single point with band energies (11 atoms, 60 k-points, bands at 5 k-points, spin-polarised): 51 s on 16 vCPUs (Intel Xeon)."]}}